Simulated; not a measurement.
{"formula": "FeGeSbO6", "space_group": "P4_2nm", "property": "effective masses", "method": {"name": "r²SCAN+U without spin–orbit coupling or phonons, as the bare bands' conductivity masses, averaged over each edge's carriers at 300 K", "program": "The DFT code and BoltzTraP2 26.3.1"}, "notes": ["A carrier's mass is the harmonic mean over directions.", "The distance to the next band is the least at one k-point, among the states within 0.1 eV of the edge.", "The masses are averaged over magnetic domains.", "The moments are held in their order, which a real crystal may have lost at 300 K. Another order, even of nearly the same energy, can halve or double a heavy mass.", "These masses can depend strongly on the U, and with the same U two codes differed by a quarter in one of our tests. Real carriers in such a crystal may hop as small polarons, which are left out.", "The remaining notes are on the crystal's structure and ground state.", "In our tests on oxides, the gap in r²SCAN with a U missed measured ones by 0.5 eV on average, and was about as often too wide as too narrow.", "r²SCAN+U can choose the wrong magnetic order, or give one to a crystal that really has none."], "caution": "Some of these results are doubtful; see the notes after them.", "structure": {"cell": {"a": 4.569, "c": 9.025}, "sites": [["Fe", "2a", 0, 0, 0], ["Ge", "2a", 0, 0, 0.3323], ["Sb", "2a", 0, 0, 0.6668], ["O", "4c", 0.1918, 0.1918, 0.1741], ["O", "4c", 0.1893, 0.1893, 0.4936], ["O", "4c", 0.2037, 0.2037, 0.8306]], "relaxed_in": "r²SCAN+U (U = 2.5 eV on Fe)", "starting_structure": "a guess, made by putting other elements into another crystal's structure, and relaxing or resizing it with learned potentials"}, "values": {"electron_mass_mₑ": 4.9, "electron_masses_by_direction_mₑ": {"in the ab plane": 34, "along c": 1.8}, "electron_density_of_states_mass_mₑ": 9.3, "effective_density_of_conduction_states_at_300_K_per_cm3": 7.1e+20, "distance_to_the_next_conduction_band_of_its_spin_eV": 0.03, "hole_mass_mₑ": 1.7, "hole_masses_by_direction_mₑ": {"in the ab plane": 1.5, "along c": 2.1}, "hole_density_of_states_mass_mₑ": 1.6, "effective_density_of_valence_states_at_300_K_per_cm3": 5e+19, "distance_to_the_next_valence_band_of_its_spin_eV": 0.26}, "ground_state": {"method": "r²SCAN+U", "program": "dft", "energy_above_hull_meV_per_atom": 8, "magnetic_order": "antiferromagnetic"}, "notes_on_the_results": {"notes": ["The magnetic cell is twice as large as the crystal's primitive cell. That folds the bands, so the next band can be the same one, brought from another wavevector."], "on_the_method": {"known_error": "We have no test on magnets or on bands as narrow as its electrons', whose masses depend strongly on the functional and the U, and whose real carriers often hop as small polarons."}}, "run_times": {"this_property": ["r²SCAN+U single point with band energies, 6 runs (36 atoms, 96 k-points, spin-polarised): from 64 s (bands at 19 k-points) to 5.4 min (bands at 260 k-points) on 16 vCPUs (AMD EPYC), summing to 22 min.", "BoltzTraP2, band interpolation and Boltzmann transport (36 atoms, 26 bands, 590 irreducible k-points): 57 s on 4 vCPUs (AMD EPYC).", "Together these used 6.0 vCPU-hours."]}}